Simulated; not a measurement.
{"formula": "Zr4Rh", "space_group": "Cc", "property": "optical response and colour of a metal", "method": {"name": "r²SCAN", "program": "dft", "known_error": "In our tests on 21 metals, its reflectance near 633 nm missed the measured one by 4 percentage points in the median, but by 19 to 28 in copper, TiN and AuAl₂, and in an earlier test by 38 in VN."}, "notes": ["The spectrum is that of independent particles, without local fields or spin–orbit coupling. The free electrons' damping isn't calculated, but taken as 0.1 eV. The transitions between bands are smeared by 0.1 eV, and their lifetimes, which would smooth peaks and dips, are left out.", "A reflectance is a flat surface's at normal incidence, and the colour is that of its mirror reflection in daylight. They and ε are means over polarisations. The film is free-standing and has that mean ε, and the sunlight is AM1.5G. The sphere is far smaller than the wavelength, and a value for a range is a mean over photon energy.", "The lowest plasmon is taken as the first energy at which ε₁ rises through zero with an ε₂ under 2, or under 5 if that zero is sharp. The strongest peak of energy loss can lie far higher. Over 8 eV ε₁ often grazes zero, so the plasmon can be many eV wide, and another zero could have counted. Its energy hasn't been tested against measurement.", "The remaining notes are on the crystal's structure and ground state.", "Another structure of this formula, one from Alexandria in space group I4/m, lies 74 meV per atom below the crystal."], "values": {"unscreened_plasma_energy_of_free_electrons_eV": 2.52, "least_unscreened_plasma_energy_over_polarisations_eV": 2.13, "polarisation_of_plasmon_and_onset": "in the direction in which the crystal conducts best", "lowest_plasmon_eV": 15.06, "interband_onset_eV": null, "reflectance_percent": {"450 nm": 55, "550 nm": 60, "633 nm": 63, "650 nm": 63}, "permittivity_at_633_nm": {"ε1": -6.6, "ε2": 27}, "interband_ε2": {"0.5 eV": 99, "0.75 eV": 72, "1 eV": 53, "1.25 eV": 42, "1.5 eV": 36, "2 eV": 26, "3 eV": 15, "5 eV": 9.7}, "plasmonic_quality_−ε1/ε2_at_633_nm": 0.24, "colour_CIELAB": {"L*": 82, "a*": 0, "b*": 5, "C*": 5}, "sunlight_absorbed_by_an_opaque_piece_percent": 37, "daylight_through_a_10_nm_film_percent": 19, "width_of_hyperbolic_range_eV": 0.0, "absorption_of_a_small_sphere_in_water_um2_per_um3": {"400 to 700 nm": 14, "700 to 1350 nm": 3.7}, "mean_interband_ε2_from_800_to_2500_nm": 57}, "structure": {"cell": {"a": 5.766, "b": 14.104, "c": 5.732, "beta": 115.49}, "sites": [["Zr", "4a", 0, 0.049, 0], ["Zr", "4a", 0.0184, 0.4425, 0.9446], ["Zr", "4a", 0.3001, 0.2517, 0.2706], ["Zr", "4a", 0.3348, 0.1573, 0.8054], ["Rh", "4a", 0.3915, 0.3552, 0.853]], "relaxed_in": "r²SCAN", "starting_structure": "a calculated one from the Alexandria database"}, "ground_state": {"method": "r²SCAN", "program": "dft", "energy_above_hull_meV_per_atom": 93, "magnetic_order": "none"}, "notes_on_the_results": {"notes": ["The free electrons' plasma energy is 2.52 eV (2.9 at 55° from c, 2.5 along b and 2.1 at 30° from a). The plasmon is given for light polarised in the direction in which the crystal conducts best. With the transitions between bands, the lowest plasmon lies at 15.06 eV, where that polarisation's ε₁ rises through zero and ε₂, with the free electrons' part, is 1.1.", "For light polarised in the direction in which the crystal conducts best, the ε₂ of the transitions between bands is already over 1 at 0.3 eV, the lowest energy that is looked at, so no onset is given. A clear window, in which it stays under 1 just above the plasmon, is looked for only where the plasmon lies under 5 eV.", "At 633 nm, depending on the polarisation, the reflectance runs from 62 to 65%, a contrast of 3 points.", "The absorption of a small sphere of it in water has no strong, clear peak between 0.5 and 5 eV, but rises to 54 μm² per μm³ by 5 eV. The sphere's plasmon needs ε₁ near −3.5 and a small ε₂.", "From 0.3 eV, the lowest energy that is looked at, to 0.96 eV, ε₁ is negative for one polarisation and positive for another. But to count as hyperbolic it has to be larger in size than ε₂ in both, and no such range is 0.05 eV wide. Within that stretch it comes nearest at 0.44 eV, where ε is −23 + 109i at 49° from c and 18 + 110i at 23° from a."]}, "run_times": {"this_property": ["r²SCAN single point with independent-particle optics (10 atoms, 320 k-points, 177 bands, k·p interpolation between the k-points): 48 s on 16 vCPUs (AMD EPYC)."]}}